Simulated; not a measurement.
{"formula": "Mn6(PO4)4·H2O", "space_group": "Cc", "property": "relaxed structure and formation energy", "method": {"name": "r²SCAN+U (U = 1.7 eV on Mn)", "program": "dft", "known_error": "On oxides and halides with a U in our tests, it missed measured formation enthalpies by 0.03 eV per atom and volumes by 1% on average. Its competing phases and elements may have used any of our builds. Put on one zero, their energies agreed within 0.13 meV per atom in nine of ten, but about one magnetic run in fifty ended in another state."}, "notes": ["The hull is built from a list of measured and predicted phases of these elements, in the same method. Most of those were relaxed by a learned potential and then loosely by DFT, which in a few left the potential's cell as it was.", "The energies of the metals with a U, and of O₂, F₂ and Cl₂, each have a shift that is fitted to measured formation enthalpies.", "A label such as Mn1 counts that element's sites, in the structure's order.", "The formation energy is relative to Mn's fitted energy, H₂ molecules, black P (measured enthalpies usually start from red P or else from white P, which lies higher) and O₂'s fitted energy.", "Our list of phases has no other structure of this formula, so none was compared.", "In our tests on oxides of divalent Mn or Ni, the gap in r²SCAN with a U was mostly too narrow, by up to 1.8 eV.", "r²SCAN+U can choose the wrong magnetic order, or give one to a crystal that really has none."], "structure": {"cell": {"a": 9.342, "b": 17.477, "c": 8.159, "beta": 92.68}, "sites": [["Mn", "4a", 0, 0.084, 0], ["Mn", "4a", 0.03, 0.4147, 0.0354], ["Mn", "4a", 0.2089, 0.1194, 0.3592], ["Mn", "4a", 0.2547, 0.2976, 0.586], ["Mn", "4a", 0.2947, 0.1877, 0.9322], ["Mn", "4a", 0.357, 0.6276, 0.6222], ["H", "4a", 0.527, 0.0771, 0.8873], ["H", "4a", 0.5107, 0.0748, 0.0751], ["P", "4a", 0.0793, 0.2546, 0.2341], ["P", "4a", 0.1769, 0.0506, 0.6697], ["P", "4a", 0.2515, 0.4687, 0.7699], ["P", "4a", 0.4725, 0.2396, 0.2882], ["O", "4a", 0.0589, 0.0835, 0.5496], ["O", "4a", 0.1011, 0.4971, 0.7115], ["O", "4a", 0.1255, 0.1855, 0.1292], ["O", "4a", 0.1369, 0.2587, 0.7881], ["O", "4a", 0.1386, 0.3307, 0.1725], ["O", "4a", 0.1425, 0.2356, 0.4071], ["O", "4a", 0.149, 0.0355, 0.1883], ["O", "4a", 0.1774, 0.0893, 0.8389], ["O", "4a", 0.2333, 0.4256, 0.9327], ["O", "4a", 0.3127, 0.412, 0.6441], ["O", "4a", 0.3175, 0.0657, 0.584], ["O", "4a", 0.3563, 0.464, 0.297], ["O", "4a", 0.407, 0.2531, 0.1134], ["O", "4a", 0.4149, 0.2392, 0.7354], ["O", "4a", 0.4157, 0.3072, 0.3901], ["O", "4a", 0.4249, 0.161, 0.3524], ["O", "4a", 0.4899, 0.1064, 0.9774]], "relaxed_in": "r²SCAN+U (U = 1.7 eV on Mn)", "before_relaxation": {"source": "a measured one from the Crystallography Open Database", "space_group": "Cc", "cell": {"a": 9.342, "b": 17.437, "c": 8.152, "beta": 92.62}, "sites": [["Mn", "4a", 0, 0.0822, 0], ["Mn", "4a", 0.0305, 0.4151, 0.0357], ["Mn", "4a", 0.2094, 0.1199, 0.3598], ["Mn", "4a", 0.2577, 0.2969, 0.5861], ["Mn", "4a", 0.2925, 0.1882, 0.9328], ["Mn", "4a", 0.3573, 0.6274, 0.6232], ["H", "4a", 0.4962, 0.078, 0.8794], ["H", "4a", 0.4962, 0.089, 0.0874], ["P", "4a", 0.0787, 0.2552, 0.2354], ["P", "4a", 0.1779, 0.0504, 0.6702], ["P", "4a", 0.2521, 0.4681, 0.7698], ["P", "4a", 0.4727, 0.2396, 0.2874], ["O", "4a", 0.0588, 0.0812, 0.5476], ["O", "4a", 0.104, 0.4966, 0.7119], ["O", "4a", 0.1246, 0.1855, 0.1309], ["O", "4a", 0.136, 0.2591, 0.7881], ["O", "4a", 0.1384, 0.331, 0.1737], ["O", "4a", 0.1419, 0.2359, 0.4079], ["O", "4a", 0.154, 0.0346, 0.1881], ["O", "4a", 0.1748, 0.0892, 0.8376], ["O", "4a", 0.2346, 0.4252, 0.9341], ["O", "4a", 0.3148, 0.4118, 0.6451], ["O", "4a", 0.317, 0.0672, 0.5861], ["O", "4a", 0.3556, 0.4646, 0.2972], ["O", "4a", 0.4064, 0.2527, 0.1132], ["O", "4a", 0.4152, 0.239, 0.7375], ["O", "4a", 0.416, 0.3079, 0.3892], ["O", "4a", 0.4247, 0.1617, 0.3521], ["O", "4a", 0.4818, 0.1051, 0.9774]]}}, "values": {"formation_energy_eV_per_atom": -2.297, "energy_above_hull_meV_per_atom": 0, "band_gap_eV": 3.62, "gap_is_direct": false, "least_direct_gap_eV": 3.7, "density_g_per_cm3": 3.63, "volume_Å3_per_atom": 11.47, "magnetic_order": "antiferromagnetic", "kind_of_order_is_decided_in_this_method": true, "net_moment_μB_per_formula_unit": 0.0, "dimensions_of_bonding": 3, "is_polar": true, "nearest_neighbours_Å": {"H–O": 0.97, "P–O": 1.53, "Mn–O": 2.06}, "neighbours": {"Mn1, Mn3 and Mn5": "6 O at 2.08 to 2.35 Å", "Mn2 and Mn4": "5 O at 2.06 to 2.25 Å", "Mn6": "6 O (5 at 2.10 to 2.22 and 1 at 2.50 Å)", "H1": "1 O at 0.97 Å, facing 1 O at 2.14 Å (O–H···O 171°)", "H2": "1 O at 0.98 Å, facing 1 O at 1.86 Å (O–H···O 159°)", "P1, P2, P3 and P4": "4 O at 1.53 to 1.55 Å", "O1, O4, O5, O6, O7, O8, O9, O10, O11, O12, O13, O14 and O16": "1 P at 1.53 to 1.55 Å and 2 Mn at 2.06 to 2.26 Å", "O2": "1 P at 1.55 Å and 1 Mn at 2.19 Å (P–O–Mn 132°)", "O3 and O15": "1 P at 1.55 Å and 3 Mn at 2.23 to 2.50 Å", "O17": "2 H at 0.97 and 0.98 Å (105° apart) and 1 Mn at 2.33 Å"}, "shortest_distances_of_other_pairs_Å": {"Mn–Mn": 3.19}, "lowest_mixture_of_other_formulas": [{"formula": "Mn3(PO4)2", "space_group": "P2_1/c", "share_of_atoms": 0.672, "formation_energy_eV_per_atom": -2.431, "structure_is_from": "the Materials Project"}, {"formula": "Mn5(HPO4)2(PO4)2·4H2O", "space_group": "C2/c", "share_of_atoms": 0.224, "formation_energy_eV_per_atom": -1.94, "structure_is_from": "the Materials Project"}, {"formula": "Mn2(PO4)(OH)", "space_group": "P-1", "share_of_atoms": 0.103, "formation_energy_eV_per_atom": -2.179, "structure_is_by_analogy": true}], "energy_above_that_mixture_meV_per_atom": -2}, "measured": ["Measured at an unlisted temperature: a = 9.342 Å, b = 17.437 Å, c = 8.152 Å and β = 92.62° (Zeitschrift für Naturforschung B 57, 187, 2002; COD 7222539). The relaxed volume is 0.3% larger. In the measured cell, the relaxed fractional coordinates put every atom but H within 0.08 Å of its measured place, and every H within 0.31 Å. A measured place of H is often rough, above all where it was found with X-rays, which hardly see H and put it too near the atom that it is bonded to.", "Measured: volume 11.43 Å³/atom (diffraction).", "Measured: volume 11.39 Å³/atom (diffraction)."], "notes_on_the_results": {"notes": ["DFT reaches this structure both by itself and after a learned potential has taken the relaxation's first steps. No distortion of lower symmetry was looked for, except any that an order of spins or orbitals brings, so the crystal may be unstable against one.", "Through its 5 to 6 O, each Mn shares edges with 2 to 4 Mn and 0 to 2 P, and corners with 0 to 3 Mn (Mn–O–Mn 111 to 133°) and 2 to 6 P. Through their 4 O, P1 and P4 each share an edge with 1 Mn, and corners with 7 Mn. Through its 4 O, P2 shares an edge with 1 Mn, and corners with 6 Mn. Through its 4 O, P3 shares corners with 7 Mn.", "The relaxed crystal is itself among the listed phases, one from the Materials Project, and the Materials Project or the COD lists a sample in its space group.", "Occupations of the d shells' natural orbitals, out of 1 for each spin, with U = 1.7 eV on Mn: Mn1, majority 1.00 × 3, 0.99 × 2 and minority 0.08, 0.06, 0.03, 0.02 × 2; Mn2, majority 1.00 × 3, 0.99, 0.98 and minority 0.09, 0.07, 0.03 × 2, 0.02; Mn3, majority 1.00 × 3, 0.99 × 2 and minority 0.08, 0.07, 0.04, 0.03, 0.02; Mn4, majority 1.00 × 2, 0.99 × 3 and minority 0.08, 0.06, 0.04, 0.03, 0.02. Other sites are left out.", "The band gap is indirect, from the zone-boundary point k = (0, 1, 0.5) to Γ. The least direct gap lies at Γ. Here k is in the reciprocal axes of the conventional cell."]}, "run_times": {"relaxation_and_ground_state": ["The learned potential PET-OMat, first guess at the structure, which DFT may not use (58 atoms): 16 s on 4 vCPUs (AMD EPYC).", "r²SCAN+U single point, 66 runs (spin-polarised): from 17 s (58 atoms, 16 k-points, light settings) to 1.9 min (58 atoms, 64 k-points) on 16 vCPUs, summing to 37 min.", "r²SCAN+U relaxation, 2 runs (58 atoms, spin-polarised, 6 steps): 38 s (12 k-points) and 57 s (16 k-points) on 16 vCPUs (AMD EPYC).", "r²SCAN+U single point with band energies, 2 runs (58 atoms, 64 k-points, spin-polarised): 3.7 min (bands at 60 k-points) and 4.3 min (bands at 94 k-points) on 16 vCPUs (AMD EPYC).", "Together these used 12 vCPU-hours."]}}